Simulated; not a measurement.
{"step": "Ru(Me-amd)(CO)2* → Ru(CO)2* + Me-amd*", "abbreviations": {"Me-amd": "N,N'-dimethylacetamidinate, C4H9N2"}, "face": "Ru(10-11)", "about": "Part of a network of reactions for the thermal atomic layer deposition of Ru on itself. The slab was cut from the crystal at rev-vdW-DF2's lattice (a = 2.711, c = 4.276 Å), and is 6.5 Å thick, with its lowest 50% of atoms held. In rev-vdW-DF2 its surface energy is 10% above that of the lowest face that was tried, (0001). In rev-vdW-DF2's tests of this slab with Cl, CO and an adatom, a finer k-mesh than the energies' moved an energy of adsorption by up to 0.02 eV (1.0%), a wider cell (where the site was the same) by 0.008 eV (0.4%), and more held layers by 0.09 eV (4.8%), where the percentages are of those energies' mean size.", "method": "Plane-wave PAW DFT in our DFT code. rev-vdW-DF2 made the structures and vibrations, from starts that learned potentials proposed, and r²SCAN+rVV10, optB88-vdW and RPBE are single points on those structures. optB88-vdW is close kin to rev-vdW-DF2, so their agreement shows little, and RPBE has no dispersion, so it binds large fragments too weakly. A star marks what is adsorbed. Each fragment is alone in its cell on a clean face, where a film that grows is crowded and rough. Energies are electronic, with no zero-point energy unless they say so. The slab is Ru96, with its lowest 48 atoms held, in a cell of 1.59 nm² by 25 Å, with a dipole correction. Its k-mesh is 2×2 shifted for structures and 2×2 shifted for energies, which are extrapolated from a Gaussian smearing of 0.2 eV. Each energy had a search for lower electronic states. rev-vdW-DF2's also tested for a magnet, and the other methods have spin only where it found one. Wavenumbers are with the slab held still, so by the reduced mass the stretch of a bond to one of its atoms is too low, by up to about half where that atom is much the lighter. Reactants and products are each at their lowest found, and apart, from runs that aren't among those timed here. Atoms count as bonded within 1.22 times the sum of their covalent radii plus 0.1 Å, and hollows of different stacking aren't told apart.", "search": "The learned potential PET-MAD began 32 scans, and refined the lowest, which it also tried at 24 other places. Another learned potential climbed from 32 copies of the lowest tops. DFT tried 4 of the lowest paths, and a lower one may exist. Moves between sites and conformers are taken to be faster than the step. One calculator jumped between all these structures, which is the likely cause of any warning on its trajectory's energy.", "known_errors": ["Against 15 barriers of small molecules on Ru, Rh, Ir and NiAl, derived from measurements (three are those of functionals that match molecular beams, one of them RPBE), the mean absolute error was 0.41 eV (46% of the mean size) in rev-vdW-DF2, 0.50 (55%) in r²SCAN+rVV10, 0.35 (39%) in optB88-vdW and 0.16 (18%) in RPBE. On average rev-vdW-DF2 put the 7 from the gas 0.56 eV (77%) too low, the 5 splittings on the surface 0.29 eV (31%) too low and the 3 recombinations 0.28 eV (22%) too high. In rev-vdW-DF2, 29 differences between them of over 0.2 eV (0.87 on average) were 58% off, and 86% had the right sign. So rev-vdW-DF2 missed our pass mark (0.2 eV and 25%, with differences under 50% off and 85% right in sign). RPBE met it. Trends between faces are barely tested. No measured case had a halogen, a precursor or a large ligand, or was on Mo or a silicide.", "In all 26 whole reactions that were checked against tabulated enthalpies (of metal halides, carbonyls and RuO₄), all four methods put the way from the gaseous precursor to the film too far uphill, by a mean 1.6 to 1.9 eV a molecule (47% to 57% of the mean size). Their spread doesn't show this error, and how it's shared among the steps is unknown.", "A random 162 steps were searched again on PET-MAD alone, about three times as hard and from another seed. In rev-vdW-DF2 its top was over 0.1 eV lower (about 14% of a typical barrier) in 24, and that much higher in 11. Only 10 of the lower ones were converged saddles that lead to the products, and those were at most 0.5 eV lower.", "As a test of the program alone, VASP made r²SCAN+rVV10 single points on the same structures for 1099 steps of smaller fragments without spin. Its barriers differed from our DFT code's by a mean 0.004 eV (0.6% of their mean size), and by at most 0.03."], "outcome": "The top is a saddle that was converged on DFT's forces, with a negative curvature along its mode. DFT relaxations from its two sides gave the structures before and after it. Those could stop at 0.05 eV/Å, so either may be a shelf and no true minimum.", "top_above_the_reactants_eV": {"rev-vdW-DF2": 0.54, "r²SCAN+rVV10": 0.51, "optB88-vdW": 0.55, "RPBE": 0.58, "range": "0.07 eV, 13% of their mean size (0.04 eV without RPBE)"}, "reaction_energy_eV": {"rev-vdW-DF2": -0.47, "r²SCAN+rVV10": -0.62, "optB88-vdW": -0.34, "RPBE": -0.29, "range": "0.33 eV, 77% of their mean size (0.28 eV without RPBE)", "signs": "agree"}, "rates": {"about": "By transition-state theory, at kT/h over the highest in free energy of the top and the two sides, with no tunnelling, diffusion or count of equivalent paths. Where two fragments meet, a constant is per site, and is to be multiplied by both coverages. The adsorbate's atoms vibrate harmonically on a rigid slab, with imaginary modes and those under 50 cm⁻¹ raised to that, which understates the entropy of what is loosely bound.", "°C": [200, 300, 400], "forward": {"rev-vdW-DF2_zero_point_change_to_the_top_eV": -0.03, "rev-vdW-DF2_prefactor_over_the_top_at_300_°C_per_s": "5.6e+12", "log10_rate_constant_per_s": {"rev-vdW-DF2": [7.3, 8.3, 9.0], "r²SCAN+rVV10": [7.6, 8.6, 9.2], "optB88-vdW": [7.2, 8.2, 8.9], "RPBE": [6.9, 8.0, 8.7], "range": [0.7, 0.6, 0.5], "range_without_RPBE": [0.4, 0.4, 0.3]}}, "backward": {"rev-vdW-DF2_zero_point_change_to_the_top_eV": 0.0, "rev-vdW-DF2_prefactor_over_the_top_at_300_°C_per_s": "1.3e+13", "log10_rate_constant_per_s": {"rev-vdW-DF2": [2.3, 4.2, 5.6], "r²SCAN+rVV10": [1.0, 3.2, 4.7], "optB88-vdW": [3.6, 5.3, 6.5], "RPBE": [3.8, 5.5, 6.6], "range": [2.8, 2.3, 1.9], "range_without_RPBE": [2.6, 2.1, 1.8]}}}, "in_rev-vdW-DF2": {"apart": {"Ru(Me-amd)(CO)2*": "Ru to 4 Ru; N to 1 Ru (×2); C to 1 Ru (×3)", "Ru(CO)2*": "Ru to 4 Ru; C to 3 Ru (×2); O to 1 Ru", "Me-amd*": "N to 2 Ru (×2); C to 2 Ru"}, "along_the_path": {"before": {"eV_against_the_top_on_the_structures_mesh": -0.49, "parting_Ru1–N12_Å": 2.12, "bonded": "Ru to 4 Ru; N to 2 Ru; C to 1 Ru; N to 1 Ru; C to 2 Ru; O to 1 Ru"}, "top": {"eV_against_the_top_on_the_structures_mesh": 0.0, "parting_Ru1–N12_Å": 2.69, "bonded": "Ru to 4 Ru; N to 2 Ru (×2); C to 1 Ru; C to 3 Ru; O to 1 Ru"}, "after": {"eV_against_the_top_on_the_structures_mesh": -0.15, "parting_Ru1–N12_Å": 3.17, "bonded": "Ru to 4 Ru; N to 2 Ru (×2); C to 1 Ru; C to 3 Ru; O to 1 Ru"}}, "at_the_top": {"bonds_to_the_slab_Å": {"Ru1–Ru(s)": [2.49, 2.61, 2.7, 2.76], "N6–Ru(s)": [2.07, 2.19], "C7–Ru(s)": [2.2], "N12–Ru(s)": [2.08, 2.42], "C17–Ru(s)": [2.1, 2.32, 2.4], "O18–Ru(s)": [2.19]}, "own_bonds_Å": {"C2–N6": 1.47, "N6–C7": 1.44, "C7–C8": 1.52, "C7–N12": 1.41, "N12–C13": 1.48, "Ru1–C17": 1.95, "C17–O18": 1.25, "Ru1–C19": 1.88, "C19–O20": 1.16}, "bader_charge_e": -1.1, "bader_charges_e": {"Ru1": 0.4, "C2": 0.31, "N6": -0.97, "C7": 0.57, "C8": 0.02, "N12": -0.99, "C13": 0.3, "C17": 0.4, "O18": -1.07, "C19": 0.84, "O20": -1.11}, "work_function_eV": {"clean": 5.2, "with_it": 4.72}, "d_band_centre_of_the_bonded_atoms_when_clean_eV": -1.38, "largest_move_of_a_slab_atom_Å": 0.17, "wavenumbers_cm-1": "219i 39 48 102 120 122 133 147 155 174 180 216 247 256 260 278 297 301 333 350 364 374 389 438 470 486 491 551 582 742 883 995 996 1043 1061 1068 1072 1113 1176 1229 1349 1355 1388 1390 1405 1413 1423 1425 1433 1447 1924 2751 2911 2917 2922 2988 2996 3007 3037 3039", "structure_Å": "Ru1 0.00 0.00 1.71; C2 3.63 0.87 2.50; H3 2.96 0.52 3.31; H4 4.10 -0.05 2.10; H5 4.42 1.51 2.92; N6 2.86 1.55 1.45; C7 2.13 2.72 1.89; C8 2.75 3.52 3.01; H9 2.30 4.52 3.08; H10 2.62 3.02 3.99; H11 3.82 3.65 2.82; N12 0.72 2.59 1.85; C13 -0.08 3.30 2.88; H14 -1.14 3.12 2.66; H15 0.10 4.38 2.87; H16 0.16 2.89 3.87; C17 1.38 -1.36 1.50; O18 2.27 -1.99 2.12; C19 -1.10 -0.55 3.14; O20 -1.76 -0.94 4.01; Ru(s) 0.27 -1.88 -0.21; Ru(s) 2.04 0.28 -0.12; Ru(s) -0.07 1.99 0.03; Ru(s) -1.85 -0.21 0.06; Ru(s) 3.76 2.30 -0.26; Ru(s) 1.71 3.98 0.13; Ru(s) 2.93 -2.31 0.06"}}, "notes": ["Whatever has over nine atoms other than H is in a wider cell than the rest. Each energy is taken against its own cell's clean slab."], "run_times": ["a search for a fragment's poses with the learned potential PET-MAD (116 atoms): 1,144 s on 16 vCPUs (AMD EPYC).", "a search for a step's saddles with the learned potential PET-MAD (116 atoms): 2,289 s on 16 vCPUs (Intel Xeon).", "rev-vdW-DF2 search for a saddle and its ends in our DFT code, with the learned potential PET-MAD choosing the steps, 2 runs (116 atoms): 1,173 to 2,101 s each on 16 vCPUs (AMD EPYC).", "rev-vdW-DF2 relaxation of a slab in our DFT code (96 atoms): 107 s on 16 vCPUs (Intel Xeon).", "rev-vdW-DF2 single point on a slab in our DFT code, with a search for lower electronic states, 3 runs (96 to 116 atoms): 45 to 2,032 s each on 16 vCPUs (AMD EPYC, Intel Xeon).", "r²SCAN+rVV10 single point on a slab in our DFT code, with a search for lower electronic states, 2 runs (96 to 116 atoms): 297 to 422 s each on 16 vCPUs (AMD EPYC, Intel Xeon).", "optB88-vdW single point on a slab in our DFT code, with a search for lower electronic states, 2 runs (96 to 116 atoms): 58 to 118 s each on 16 vCPUs (AMD EPYC).", "RPBE single point on a slab in our DFT code, with a search for lower electronic states, 2 runs (96 to 116 atoms): 39 to 63 s each on 16 vCPUs (AMD EPYC).", "searches for saddles and their ends with a learned potential, and not DFT (116 atoms): 33 s on one shared H100.", "rev-vdW-DF2 force constants of an adsorbate by finite differences in our DFT code, 4 runs (116 atoms): 1,539 to 3,376 s each on 16 vCPUs (AMD EPYC, Intel Xeon)."]}